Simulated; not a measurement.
{"formula": "Ba2Ca2SbAsO", "space_group": "I4mm", "property": "electronic permittivity and Born charges", "method": {"name": "HSE06 perturbation theory, with the ions held, on the structure from r²SCAN+rVV10", "program": "dft", "known_error": "In our tests of HSE06 on 19 crystals without moments, the electronic permittivity was typically 2% from the measured one, and at worst 35% too low."}, "notes": ["The structure's stability wasn't tested in HSE06.", "The values leave out spin–orbit coupling.", "The remaining notes are on the crystal's structure and ground state.", "Without spin–orbit coupling, a narrow gap in r²SCAN+rVV10 of a compound of Sb, Te, Hg or Tl can be too wide as well as too narrow.", "With spin–orbit coupling a gap in r²SCAN+rVV10 is usually too narrow, so it needn't be nearer the real one than the gap without."], "caution": "Some of these results are doubtful; see the notes after them.", "values": {"electronic_permittivity": null, "refractive_index": null, "principal_refractive_indices": null, "birefringence": null, "reflectance_below_the_gap": null, "electronic_polarisability_Å3_per_formula_unit": null, "electronic_permittivity_tensor": null, "born_charges_e": null}, "structure": {"cell": {"a": 4.783, "c": 17.33}, "sites": [["Ba", "2a", 0, 0, 0], ["Ba", "2a", 0, 0, 0.3365], ["Ca", "4b", 0, 0.5, 0.1602], ["Sb", "2a", 0, 0, 0.7908], ["As", "2a", 0, 0, 0.5398], ["O", "2a", 0, 0, 0.1581]], "relaxed_in": "r²SCAN+rVV10", "starting_structure": "a calculated one from the Open Quantum Materials Database"}, "ground_state": {"method": "r²SCAN+rVV10", "program": "dft", "energy_above_hull_meV_per_atom": 8, "magnetic_order": "none"}, "notes_on_the_results": {"notes": ["Those differ slightly, which adds to the error of any difference between the runs, and can by itself fail a check.", "The numbers that follow are only as calculated, and are too unsure to count as results. The response to a field didn't converge with the k-points of our usual mesh, and no finer one was run.", "Electronic permittivity ε∞, with the ions held: 7.41 in the plane of a and b and 6.50 along c, with a mean of 7.10. Well below the gap and above the vibrations, the mean gives a refractive index of 2.665, and the birefringence is 0.173, with the lower index for a field along c.", "Born charges in e, as means over directions: Ba1 +2.62, Ba2 +2.54 (principal values +2.17, +2.73 and +2.73), Ca +2.25 (principal values +1.94, +2.11 and +2.70), Sb −3.22 (principal values −3.42, −3.42 and −2.82), As −3.33, O −3.11.", "Where the gap without exact exchange is narrow or closed, as it is here, HSE06's electronic permittivity can be far off."]}, "run_times": {"this_property": ["HSE06 single point (7 atoms, 75 k-points): 14 s on 16 vCPUs (AMD EPYC).", "HSE06 DFPT permittivity and Born charges with their ground state (7 atoms, 75 k-points): 6.8 min on 32 vCPUs (Intel Xeon).", "r²SCAN DFPT permittivity and Born charges with their ground state (7 atoms, 75 k-points): 5.1 min on 4 vCPUs (Intel Xeon).", "r²SCAN DFPT permittivity and Born charges with their ground state (7 atoms, 243 k-points, further k-points of its own for the field's response): 41 s on 16 vCPUs (AMD EPYC).", "Together these used 4.2 vCPU-hours."]}}